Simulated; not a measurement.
{"fragment": "SiN(CH3)2", "formula": "SiC2H6N", "face": "CoSi₂(110)", "about": "Part of a network of reactions for the thermal atomic layer deposition of CoSi2 on itself. The slab was cut from the crystal at rev-vdW-DF2's lattice (a = 5.349 Å), and is 7.6 Å thick, with its lowest 60% of atoms held and Co and Si outermost. In rev-vdW-DF2 its surface energy is 16% above that of the lowest face that was tried, (111), at chemical potentials midway between those of the film's equilibria with its two neighbouring solids. In rev-vdW-DF2's tests of this slab with Cl, CO and an adatom, a finer k-mesh than the energies' moved an energy of adsorption by up to 0.03 eV (1.8%), a wider cell (where the site was the same) by 0.02 eV (1.3%), and more held layers by 0.03 eV (1.8%), where the percentages are of those energies' mean size.", "method": "Plane-wave PAW DFT. rev-vdW-DF2 made the structures and vibrations, from starts that learned potentials proposed, and r²SCAN+rVV10, optB88-vdW and RPBE are single points on those structures. optB88-vdW is close kin to rev-vdW-DF2, so their agreement shows little, and RPBE has no dispersion, so it binds large fragments too weakly. A star marks what is adsorbed. Each fragment is alone in its cell on a clean face, where a film that grows is crowded and rough. Energies are electronic, with no zero-point energy unless they say so. The slab is Co30Si60, with its lowest 54 atoms held, in a cell of 1.21 nm² by 25 Å, with a dipole correction. Its k-mesh is 2×2 shifted for structures and 3×3 shifted for energies, which are extrapolated from a Gaussian smearing of 0.2 eV. Each energy had a search for lower electronic states. rev-vdW-DF2's also tested for a magnet, and the other methods have spin only where it found one. Free molecules and solids were relaxed in rev-vdW-DF2 too, in cells and meshes of their own, and each method has one cutoff for them and the slab. Atoms count as bonded within 1.22 times the sum of their covalent radii plus 0.1 Å, and hollows of different stacking aren't told apart. Wavenumbers are with the slab held still, so by the reduced mass the stretch of a bond to one of its atoms is too low, by up to about half where that atom is much the lighter.", "search": "The learned potential PET-MAD relaxed 112 starts, which were made by docking it at random sites. It then tried 64 changes to the lowest. Another learned potential relaxed 144 more starts. DFT relaxed 5 of the proposed structures.", "known_errors": ["Against 9 binding energies of H, O and small molecules on Ru, Rh and Ir, derived from measurements, the mean absolute error was 0.33 eV (29% of the mean size) in rev-vdW-DF2, 0.49 (43%) in r²SCAN+rVV10, 0.33 (29%) in optB88-vdW and 0.29 (25%) in RPBE. In rev-vdW-DF2, all of them were too strong. RPBE's error is mostly that of NH₃ and two alkanes, which it binds too weakly or not at all. In rev-vdW-DF2, 7 differences between them of over 0.2 eV (0.61 on average) were 25% off, and 100% had the right sign. So rev-vdW-DF2 missed our pass mark (0.2 eV and 25%, with differences under 50% off and 85% right in sign). Trends between faces are barely tested. No measured case had a halogen, a precursor or a large ligand, or was on Mo or a compound.", "A random 75 early fragments were searched again, about three times as hard and from another seed. In rev-vdW-DF2 that found a state over 0.1 eV lower (3% of a mean formation energy) in 6 of them, by at most 0.8 eV. The larger ones among them had had about 50 to 65 starts on PET-MAD, where later ones have 112."], "formation_energy_eV": {"reaction": "2 CH4(g) + NH3(g) + SiH4(g) → SiN(CH3)2* + 4.5 H2(g)", "rev-vdW-DF2": 0.37, "r²SCAN+rVV10": 0.39, "optB88-vdW": 0.51, "RPBE": 1.37, "range": "1.00 eV, 152% of their mean size (0.14 eV without RPBE)", "signs": "agree"}, "in_rev-vdW-DF2": {"bonded": "Si to 2 Co and 4 Si", "bonds_to_the_slab_Å": {"Si10–Co(s)": [2.53, 2.53], "Si10–Si(s)": [2.62, 2.62, 2.62, 2.63]}, "own_bonds_Å": {"C1–N5": 1.45, "N5–C6": 1.45, "N5–Si10": 1.72}, "bader_charge_e": 0.25, "bader_charges_e": {"C1": 0.35, "N5": -1.45, "C6": 0.35, "Si10": 0.96}, "work_function_eV": {"clean": 5.09, "with_it": 4.41}, "d_band_centre_of_the_bonded_atoms_when_clean_eV": -1.17, "largest_move_of_a_slab_atom_Å": 0.38, "wavenumbers_cm-1": "46 46 64 114 148 171 191 196 266 332 366 662 971 1050 1072 1120 1167 1268 1393 1414 1417 1424 1441 1464 2883 2888 2925 2934 2978 2979", "poses_and_their_eV_above_it_on_the_structures_mesh": [["Si to 2 Co and 4 Si", 0.0], ["Si to 2 Co and 4 Si", 0.05], ["N to 1 Co; Si to 1 Co and 2 Si", 0.34], ["Si to 2 Co and 2 Si", 0.41]], "structure_Å": "C1 0.00 0.00 3.62; H2 0.35 -0.83 4.26; H3 -0.24 0.86 4.27; H4 0.83 0.29 2.96; N5 -1.16 -0.40 2.84; C6 -2.32 -0.79 3.62; H7 -2.67 0.04 4.26; H8 -2.08 -1.65 4.28; H9 -3.14 -1.09 2.96; Si10 -1.16 -0.39 1.12; Co(s) -3.33 -1.15 0.07; Co(s) 1.01 0.37 0.07; Si(s) -1.64 -2.72 0.02; Si(s) -2.98 1.13 0.03; Si(s) 0.66 -1.92 0.03; Si(s) -0.68 1.94 0.02"}, "run_times": ["a search for a fragment's poses with the learned potential PET-MAD (100 atoms): 933 s on 16 vCPUs (Intel Xeon).", "relaxations with a learned potential, and not DFT (100 atoms): 33 s on one shared H100.", "rev-vdW-DF2 relaxation of a slab, 6 runs (90 to 100 atoms): 25 to 894 s each on 16 vCPUs (AMD EPYC, Intel Xeon).", "rev-vdW-DF2 single point on a slab, with a search for lower electronic states, 3 runs (90 to 100 atoms): 59 to 470 s each on 16 vCPUs (AMD EPYC, Intel Xeon).", "r²SCAN+rVV10 single point on a slab, with a search for lower electronic states, 2 runs (90 to 100 atoms): 132 to 547 s each on 16 vCPUs (AMD EPYC, Intel Xeon).", "optB88-vdW single point on a slab, with a search for lower electronic states, 2 runs (90 to 100 atoms): 44 to 154 s each on 16 vCPUs (AMD EPYC, Intel Xeon).", "RPBE single point on a slab, with a search for lower electronic states, 2 runs (90 to 100 atoms): 38 to 79 s each on 16 vCPUs (AMD EPYC).", "rev-vdW-DF2 force constants of an adsorbate by finite differences in the DFT code, 2 runs (100 atoms): 478 to 767 s each on 16 vCPUs (AMD EPYC, Intel Xeon)."]}